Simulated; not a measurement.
{"formula": "FrAmCl3", "space_group": "I4/mcm", "property": "relaxed structure and formation energy", "method": {"name": "r²SCAN+rVV10", "program": "dft", "known_error": "On compounds of Pa to Cm in our tests, with or without rVV10, it missed over 50 measured formation enthalpies by 0.07 to 0.08 eV per atom and 147 volumes by 2.2% on average."}, "notes": ["DFT took every step of the relaxation. No distortion of lower symmetry was looked for, except any that an order of spins or orbitals brings, so the crystal may be unstable against one.", "The values with spin–orbit coupling rest on a further run, with no atom moved and the spins started along c. All the others leave it out. With Pa to Cm we haven't tested the coupling's effect on the formation energy against measurement, and it can differ much between functionals and between programs.", "The hull is built from a list of measured and predicted phases of these elements, in the same method. Most of those were relaxed by a learned potential and then loosely by DFT, which in a few left the potential's cell as it was.", "The density takes Am's mass number as 243.", "A label such as Cl1 counts that element's sites, in the structure's order.", "Nearly all the compounds of Am and Fr from which the hull is built are copies of like elements' compounds, so a missing competing phase is likelier than usual.", "A partly filled 5f shell has several states in r²SCAN, and a calculation can end in one that is up to 0.1 eV per atom above the lowest, with another gap and another ranking of the magnetic orders. In our tests against measurement, r²SCAN bound trivalent americium too weakly, by about 0.8 eV for each Am atom, and tetravalent by 0.4. So it can make americium divalent where it really isn't.", "The moments on americium are the spins alone, without the orbital moment. In trivalent americium, the usual kind, the orbital moment cancels the spin, so americium may really have no moment.", "Francium and americium have no stable isotopes, so this crystal is radioactive.", "Its two gaps alone don't show whether spin–orbit coupling has inverted the bands.", "With spin–orbit coupling a gap in r²SCAN+rVV10 is usually too narrow, unless the bands are inverted, so it needn't be nearer the real one than the gap without.", "r²SCAN+rVV10 can choose the wrong magnetic order, or give one to a crystal that really has none."], "structure": {"cell": {"a": 7.824, "c": 11.344}, "sites": [["Fr", "4b", 0, 0.5, 0.25], ["Am", "4c", 0, 0, 0], ["Cl", "4a", 0, 0, 0.25], ["Cl", "8h", 0.2017, 0.7017, 0]], "relaxed_in": "r²SCAN+rVV10", "before_relaxation": {"source": "a guess, made by putting other elements into another crystal's structure, with its cell estimated from like compounds, by learned potentials and a fit to DFT's volumes", "space_group": "I4/mcm", "cell": {"a": 7.954, "c": 11.453}, "sites": [["Fr", "4b", 0, 0.5, 0.25], ["Am", "4c", 0, 0, 0], ["Cl", "4a", 0, 0, 0.25], ["Cl", "8h", 0.2079, 0.7079, 0]]}}, "values": {"formation_energy_eV_per_atom": -2.447, "energy_above_hull_meV_per_atom": 13, "band_gap_eV": 0.73, "gap_is_direct": true, "least_direct_gap_eV": 0.73, "density_g_per_cm3": 5.48, "volume_Å3_per_atom": 34.72, "magnetic_order": "ferromagnetic", "kind_of_order_is_decided_in_this_method": true, "net_moment_μB_per_formula_unit": 7.0, "formation_energy_with_spin_orbit_eV_per_atom": -2.4, "band_gap_with_spin_orbit_eV": 0.09, "dimensions_of_bonding": 3, "is_polar": false, "nearest_neighbours_Å": {"Am–Cl": 2.82, "Fr–Cl": 3.61}, "neighbours": {"Fr": "12 Cl (4 at 3.61, 4 at 3.91 and 4 at 4.35 Å) [distorted FrCl₁₂ cuboctahedron]", "Am": "6 Cl (4 at 2.82 and 2 at 2.84 Å) [AmCl₆ octahedron]", "Cl1": "2 Am at 2.84 Å (180° apart) and 4 Fr at 3.91 Å", "Cl2": "2 Am at 2.82 Å (158° apart) and 4 Fr (2 at 3.61 and 2 at 4.35 Å)"}, "lowest_mixture_of_other_formulas": [{"formula": "AmCl2", "space_group": "Pnma", "share_of_atoms": 0.6, "formation_energy_eV_per_atom": -2.59, "structure_is_by_analogy": true}, {"formula": "FrCl", "space_group": "Pm-3m", "share_of_atoms": 0.4, "formation_energy_eV_per_atom": -2.266, "structure_is_by_analogy": true}], "energy_above_that_mixture_meV_per_atom": 13}, "notes_on_the_results": {"notes": ["Through its 6 Cl, Am shares corners with 6 Am (Am–Cl–Am 158 to 180°). That count leaves out Fr.", "The formation energy is relative to bcc Fr (a calculated form, as the solid has never been made), double hcp Am (antiferromagnetic in r²SCAN+rVV10, unlike the real metal) and Cl₂ molecules.", "Another structure of this formula, one built by analogy with a form of CsEuCl₃, in space group Pnma, is level with the crystal, and has nearly the same volume.", "The relaxed crystal is itself among the listed phases, one built by analogy with a form of CsCaCl₃.", "The band gap is direct, at Γ. Both edges of the gap belong to the majority spin. r²SCAN puts the filled 5f levels of americium too high and the empty ones too low, so the real gap may be much wider than r²SCAN's, as it was by 1.5 to 2 eV in our tests of three dioxides."]}, "run_times": {"relaxation_and_ground_state": ["r²SCAN+rVV10 single point, 6 runs (10 atoms, spin-polarised): from 20 s (75 k-points, light settings) to 59 s (3×3×3 k-mesh) on 4 vCPUs, summing to 3.3 min.", "r²SCAN+rVV10 single point, 7 runs (spin-polarised): from 30 s (20 atoms, 32 k-points, light settings) to 2.5 min (40 atoms, 16 k-points, light settings) on 16 vCPUs (Intel Xeon), summing to 6.6 min.", "r²SCAN+rVV10 relaxation (10 atoms, 75 k-points, spin-polarised, 9 steps): 3.4 min on 16 vCPUs (AMD EPYC).", "r²SCAN+rVV10 single point with band energies, 3 runs (10 atoms, spin-polarised): from 32 s (128 k-points, bands at 59 k-points) to 34 s (128 k-points, bands at 3 k-points) on 16 vCPUs (Intel Xeon), summing to 98 s.", "r²SCAN+rVV10+SOC single point with band energies, 2 runs (10 atoms, 75 k-points): 1.9 min (bands at 10 k-points) and 5.1 min (with a search for the band edges over many further k-points) on 16 vCPUs (Intel Xeon).", "Together these used 5.2 vCPU-hours."]}}